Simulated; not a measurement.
{"material": "Au(001) on LaScO₃(001) (orthorhombic perovskite structure)", "family": "metal films on oxides and halides", "design": {"metal": "Au(001)", "substrate": "LaScO3(001)"}, "interface": "Au(001) on LaScO₃(001) (orthorhombic perovskite structure)", "metal_structure": "fcc", "model": "A clean film on a clean face, at 0 K. It is strained to a common cell with at least six of its atoms to a layer, and never to a smaller one or a multiple of that, even where the two lattices match, so it usually meets the face at many different sites. The work of adhesion is the work to part them, or twice the metal's surface energy if that is less. The contact angle follows from it by the Young–Dupré equation.", "method": "r²SCAN+rVV10 with PAW at 450 eV, in the DFT code. The learned potential PET-MAD searched for the face's reconstruction and the film's placing, and DFT relaxed the lowest that it found, with the ceramic's lower half held and the film's outer layers rigid. There is no dipole correction. Each material's crystal and surface energy, and an insulator's band edges, were calculated once beforehand, and aren't among this design's timed runs.", "check_against_measurements": {"summary": "The work of adhesion was compared with published wetting, mostly read at second hand (Harding 1970, Ogino 1973, Li 1992, Gladkikh 2015, and others). Nearly all is of liquid drops, whose works were divided by 0.78, the median ratio of the liquids' measured tensions to the calculated surface energies. On 46 pairs, changes were 0.73 J/m² off, against 0.84 for predicting none, but changes of substrate alone were no better than predicting none, and Fe, Co and Ni on silica came out about 1 J/m² too low. So the least change is supported only for a change of metal. A single contact angle, fitted to all pairs, does better, at 0.60. Pairs that reacted in the laboratory were left out, though some are allowed here, such as Ti on MgO. The angle was not scored, and the height and the barrier are unchecked. Three pairs that were found later, on Y₂O₃ and BaTiO₃, were missed by 0.4 to 0.6 J/m², and leave those figures nearly as they are. Only 16 of the listed crystals were compared, so the rest are unchecked, as are films of Sb, Bi and compounds.", "properties": {"work of adhesion": {"bar": "missed, with an error in a change of 0.73 J/m² where at most 0.45 was allowed, and 73% of signs right where 80% were needed", "least_change_taken_as_resolved": "0.8 J/m²"}}, "failed": {"a work of adhesion's change between two substrates": "an error in a change of 0.68 J/m², against a bar of 0.45 and 0.60 for predicting no change"}}, "known_limit": "The work to part is the strained film's, while the metal's surface energy is the unstrained one. The contact angle, the cap on the work of adhesion and any interface energy therefore mix the two, and may be biased where the strain changes the film's area by over 5%, as it does in this cell. The size of that bias wasn't calculated.", "work_of_adhesion_J_per_m2": 0.96, "work_to_part_J_per_m2": 0.96, "work_to_part_before_sides_relax_J_per_m2": 1.1, "work_to_part_by_PET_MAD_J_per_m2": 0.51, "given_back_as_sides_relax_J_per_m2": {"film": 0.04, "ceramic": 0.1}, "contact_angle_degrees": 108, "metal_surface_energy_J_per_m2": 1.39, "ceramic_surface_energy_mean_of_both_faces_J_per_m2": 1.52, "first_layer_above_highest_ceramic_atom_angstrom": 2.23, "first_layer_to_nearest_ceramic_atom": {"Au–O": {"least_angstrom": 2.21, "mean_angstrom": 2.95, "film_atoms": 12, "film_atoms_near_the_least": 3, "near_means_within_angstrom": 0.35}, "Au–La": {"least_angstrom": 3.14, "mean_angstrom": 3.66, "film_atoms": 12, "film_atoms_near_the_least": 4, "near_means_within_angstrom": 0.35}, "Au–Sc": {"least_angstrom": 3.16, "mean_angstrom": 3.78, "film_atoms": 12, "film_atoms_near_the_least": 4, "near_means_within_angstrom": 0.35}}, "in_the_top_angstrom_of_a_cell_of_the_bare_face": "3 O, 2 La and 2 Sc", "area_angstrom2": 93.2, "film_principal_strains": [-0.0157, -0.0609], "angle_as_laid_between_film_shortest_in_plane_bond_and_face_shortest_repeat_degrees": 46.3, "k_mesh": [3, 2, 1], "electron_barrier_with_HSE06_edges_eV": 3.2, "ceramic_HSE06_gap_on_its_mesh_eV": 5.86, "barrier_range_over_the_middle_atoms_eV": 0.41, "barrier_definition": "The bulk's HSE06 conduction edge, lined up on the electrostatic potential at the slab's middle atoms, less the slab's r²SCAN+rVV10 Fermi level. The range is the span of those atoms' line-ups. That span is between single sites of a thin, relaxed slab, and isn't the mean's error. In 173 test designs the innermost atoms alone moved the mean by at most about 0.25 eV.", "bulk_HSE06_and_r2SCAN_edges_seconds_on_16_CPUs": 309, "crystals": ["LaScO₃ is indexed in Pnma, with a = 5.776 Å, b = 8.071 Å, c = 5.665 Å, as DFT relaxed it. It started from the Crystallography Open Database's entry 1532823, which PET-MAD relaxed first."], "structure_relaxed_by_PET_MAD": {"cell_angstrom": [[0.0, 8.071, 0.0], [-11.551, 0.0, 0.0], [0.0, 0.0, 30.097]], "elements": ["O", "O", "O", "O", "O", "O", "La", "La", "Sc", "Sc", "Sc", "Sc", "La", "La", "O", "O", "O", "O", "O", "O", "O", "O", "O", "O", "O", "O", "La", "La", "Sc", "Sc", "Sc", "Sc", "La", "La", "O", "O", "O", "O", "O", "O", "O", "O", "O", "O", "O", "O", "La", "La", "Sc", "Sc", "Sc", "Sc", "La", "La", "O", "O", "O", "O", "O", "O", "O", "O", "O", "O", "O", "O", "La", "La", "Sc", "Sc", "Sc", "Sc", "La", "La", "O", "O", "O", "O", "O", "O", "Au", "Au", "Au", "Au", "Au", "Au", "Au", "Au", "Au", "Au", "Au", "Au", "Au", "Au", "Au", "Au", "Au", "Au", "Au", "Au", "Au", "Au", "Au", "Au", "Au", "Au", "Au", "Au", "Au", "Au", "Au", "Au", "Au", "Au", "Au", "Au", "Au", "Au", "Au", "Au", "Au", "Au", "Au", "Au", "Au", "Au", "Au", "Au"], "positions_angstrom": [[-2.062, 4.114, 5.5], [-7.838, 4.114, 5.5], [-2.063, 8.003, 5.502], [-7.838, 8.003, 5.502], [-11.281, 2.022, 5.806], [-5.505, 2.022, 5.806], [-3.078, 6.058, 6.321], [-8.854, 6.058, 6.321], [-6.022, 0.083, 6.372], [-0.246, 0.083, 6.372], [-6.022, 3.96, 6.371], [-0.246, 3.96, 6.371], [-3.091, 2.023, 6.149], [-8.867, 2.023, 6.149], [-5.626, 6.058, 6.53], [-11.402, 6.058, 6.53], [-4.145, 3.757, 7.514], [-9.921, 3.757, 7.514], [-4.145, 0.295, 7.516], [-9.921, 0.295, 7.516], [-1.11, 3.684, 8.126], [-6.886, 3.684, 8.126], [-1.109, 0.357, 8.128], [-6.885, 0.357, 8.128], [-2.651, 6.056, 8.607], [-8.427, 6.056, 8.607], [-5.522, 2.021, 9.157], [-11.298, 2.021, 9.157], [-2.899, 8.07, 9.166], [-8.675, 8.07, 9.166], [-2.899, 4.042, 9.165], [-8.675, 4.042, 9.165], [-0.192, 6.056, 9.18], [-5.967, 6.056, 9.18], [-3.073, 2.02, 9.693], [-8.848, 2.02, 9.693], [-4.596, 4.453, 10.339], [-10.372, 4.453, 10.339], [-4.596, 7.654, 10.339], [-10.372, 7.654, 10.339], [-1.697, 4.486, 10.847], [-7.462, 4.49, 10.84], [-1.698, 7.628, 10.848], [-7.462, 7.622, 10.839], [-0.198, 2.023, 11.473], [-5.995, 2.024, 11.484], [-3.108, 6.06, 11.989], [-8.91, 6.059, 11.98], [-5.795, 8.069, 12.038], [-0.017, 8.071, 12.054], [-5.794, 4.05, 12.04], [-0.017, 4.047, 12.054], [-2.616, 2.027, 12.07], [-8.411, 2.028, 12.068], [-5.527, 6.061, 12.59], [-11.369, 6.06, 12.622], [-3.991, 3.701, 13.069], [-9.704, 3.767, 12.974], [-3.987, 0.346, 13.064], [-9.704, 0.285, 12.972], [-1.256, 3.662, 13.694], [-6.952, 3.761, 13.743], [-1.253, 0.383, 13.701], [-6.948, 0.288, 13.747], [-2.75, 6.064, 14.53], [-8.499, 6.063, 14.528], [-6.033, 2.03, 15.134], [-0.259, 2.026, 15.222], [-3.108, 0.07, 14.804], [-8.914, 0.057, 14.785], [-3.108, 3.988, 14.806], [-8.915, 3.998, 14.789], [-0.273, 6.066, 14.948], [-6.056, 6.067, 14.873], [-2.745, 2.029, 15.365], [-8.526, 2.026, 15.142], [-4.906, 4.152, 15.746], [-10.737, 4.136, 15.581], [-4.906, 7.993, 15.748], [-10.731, 7.988, 15.587], [-6.57, 2.096, 18.209], [-6.624, 6.121, 18.141], [-8.441, 4.097, 18.027], [-10.334, 2.092, 18.244], [-8.43, 8.16, 18.039], [-10.292, 6.134, 18.193], [-12.242, 4.128, 18.086], [-14.137, 2.091, 18.044], [-12.248, 8.127, 18.097], [-14.106, 6.122, 17.984], [-4.572, 4.143, 17.986], [-4.572, 8.093, 17.991], [-4.571, 2.122, 20.247], [-4.587, 6.153, 20.236], [-6.485, 4.143, 20.322], [-8.436, 2.126, 20.39], [-6.482, 8.17, 20.322], [-8.434, 6.161, 20.384], [-10.379, 4.143, 20.342], [-12.346, 2.121, 20.337], [-10.379, 8.171, 20.346], [-12.327, 6.155, 20.34], [-14.265, 4.145, 20.233], [-14.268, 8.165, 20.24], [-6.535, 2.166, 22.547], [-6.535, 6.202, 22.547], [-8.46, 4.184, 22.547], [-10.386, 2.166, 22.547], [-8.46, 8.22, 22.547], [-10.386, 6.202, 22.547], [-12.311, 4.184, 22.547], [-14.236, 2.166, 22.547], [-12.311, 8.22, 22.547], [-14.236, 6.202, 22.547], [-4.61, 4.184, 22.547], [-4.61, 8.22, 22.547], [-4.61, 2.166, 24.597], [-4.61, 6.202, 24.597], [-6.535, 4.184, 24.597], [-8.46, 2.166, 24.597], [-6.535, 8.22, 24.597], [-8.46, 6.202, 24.597], [-10.386, 4.184, 24.597], [-12.311, 2.166, 24.597], [-10.386, 8.22, 24.597], [-12.311, 6.202, 24.597], [-14.236, 4.184, 24.597], [-14.236, 8.22, 24.597]]}, "structure_relaxed_by_DFT": {"cell_angstrom": [[0.0, 8.071, 0.0], [-11.551, 0.0, 0.0], [0.0, 0.0, 30.097]], "elements": ["O", "O", "O", "O", "O", "O", "La", "La", "Sc", "Sc", "Sc", "Sc", "La", "La", "O", "O", "O", "O", "O", "O", "O", "O", "O", "O", "O", "O", "La", "La", "Sc", "Sc", "Sc", "Sc", "La", "La", "O", "O", "O", "O", "O", "O", "O", "O", "O", "O", "O", "O", "La", "La", "Sc", "Sc", "Sc", "Sc", "La", "La", "O", "O", "O", "O", "O", "O", "O", "O", "O", "O", "O", "O", "La", "La", "Sc", "Sc", "Sc", "Sc", "La", "La", "O", "O", "O", "O", "O", "O", "Au", "Au", "Au", "Au", "Au", "Au", "Au", "Au", "Au", "Au", "Au", "Au", "Au", "Au", "Au", "Au", "Au", "Au", "Au", "Au", "Au", "Au", "Au", "Au", "Au", "Au", "Au", "Au", "Au", "Au", "Au", "Au", "Au", "Au", "Au", "Au", "Au", "Au", "Au", "Au", "Au", "Au", "Au", "Au", "Au", "Au", "Au", "Au"], "positions_angstrom": [[-2.062, 4.114, 5.5], [-7.838, 4.114, 5.5], [-2.063, 8.003, 5.502], [-7.838, 8.003, 5.502], [-11.281, 2.022, 5.806], [-5.505, 2.022, 5.806], [-3.078, 6.058, 6.321], [-8.854, 6.058, 6.321], [-6.022, 0.083, 6.372], [-0.246, 0.083, 6.372], [-6.022, 3.96, 6.371], [-0.246, 3.96, 6.371], [-3.091, 2.023, 6.149], [-8.867, 2.023, 6.149], [-5.626, 6.058, 6.53], [-11.402, 6.058, 6.53], [-4.145, 3.757, 7.514], [-9.921, 3.757, 7.514], [-4.145, 0.295, 7.516], [-9.921, 0.295, 7.516], [-1.11, 3.684, 8.126], [-6.886, 3.684, 8.126], [-1.109, 0.357, 8.128], [-6.885, 0.357, 8.128], [-2.651, 6.056, 8.607], [-8.427, 6.056, 8.607], [-5.522, 2.021, 9.157], [-11.298, 2.021, 9.157], [-2.899, 8.07, 9.166], [-8.675, 8.07, 9.166], [-2.899, 4.042, 9.165], [-8.675, 4.042, 9.165], [-0.192, 6.056, 9.18], [-5.967, 6.056, 9.18], [-3.073, 2.02, 9.693], [-8.848, 2.02, 9.693], [-4.596, 4.453, 10.339], [-10.372, 4.453, 10.339], [-4.596, 7.654, 10.339], [-10.372, 7.654, 10.339], [-1.71, 4.463, 10.861], [-7.468, 4.481, 10.855], [-1.712, 7.654, 10.863], [-7.468, 7.634, 10.857], [-0.171, 2.021, 11.517], [-5.988, 2.022, 11.537], [-3.082, 6.058, 12.001], [-8.897, 6.057, 11.992], [-5.788, 8.064, 12.026], [-0.015, 8.068, 12.034], [-5.789, 4.052, 12.027], [-0.015, 4.046, 12.034], [-2.638, 2.022, 12.048], [-8.446, 2.022, 12.07], [-5.519, 6.057, 12.584], [-11.408, 6.057, 12.594], [-4.019, 3.654, 13.129], [-9.742, 3.759, 13.022], [-4.015, 0.386, 13.126], [-9.742, 0.284, 13.022], [-1.268, 3.698, 13.701], [-6.968, 3.822, 13.745], [-1.265, 0.352, 13.703], [-6.967, 0.227, 13.745], [-2.768, 6.061, 14.546], [-8.524, 6.059, 14.545], [-6.0, 2.027, 15.014], [-0.177, 2.025, 15.114], [-3.071, 0.063, 14.829], [-8.892, 0.036, 14.811], [-3.071, 3.987, 14.827], [-8.892, 4.008, 14.811], [-0.26, 6.06, 14.906], [-6.039, 6.063, 14.85], [-2.657, 2.028, 15.472], [-8.518, 2.022, 15.107], [-4.894, 4.123, 15.743], [-10.728, 4.141, 15.643], [-4.894, 8.017, 15.744], [-10.726, 7.973, 15.648], [-6.533, 2.112, 18.11], [-6.598, 6.144, 18.06], [-8.401, 4.106, 17.933], [-10.31, 2.113, 18.13], [-8.401, 8.186, 17.944], [-10.25, 6.145, 18.075], [-12.219, 4.162, 17.933], [-14.12, 2.102, 17.849], [-12.213, 8.128, 17.95], [-14.124, 6.149, 17.869], [-4.575, 4.17, 17.934], [-4.586, 8.117, 17.942], [-4.525, 2.116, 20.088], [-4.555, 6.149, 20.108], [-6.461, 4.138, 20.21], [-8.422, 2.126, 20.24], [-6.46, 8.176, 20.212], [-8.424, 6.161, 20.242], [-10.369, 4.142, 20.194], [-12.338, 2.121, 20.138], [-10.368, 8.177, 20.199], [-12.299, 6.154, 20.175], [-14.222, 4.141, 20.084], [-14.223, 8.165, 20.09], [-6.513, 2.141, 22.356], [-6.513, 6.176, 22.356], [-8.438, 4.159, 22.356], [-10.363, 2.141, 22.356], [-8.438, 8.194, 22.356], [-10.363, 6.176, 22.356], [-12.288, 4.159, 22.356], [-14.214, 2.141, 22.356], [-12.288, 8.194, 22.356], [-14.214, 6.176, 22.356], [-4.588, 4.159, 22.356], [-4.588, 8.194, 22.356], [-4.588, 2.141, 24.407], [-4.588, 6.176, 24.407], [-6.513, 4.159, 24.407], [-8.438, 2.141, 24.407], [-6.513, 8.194, 24.407], [-8.438, 6.176, 24.407], [-10.363, 4.159, 24.407], [-12.288, 2.141, 24.407], [-10.363, 8.194, 24.407], [-12.288, 6.176, 24.407], [-14.214, 4.159, 24.407], [-14.214, 8.194, 24.407]]}, "run_times": ["search of a film's placings with PET-MAD (128 atoms): 106 s on 16 vCPUs (AMD EPYC).", "r²SCAN+rVV10 relaxation of a slab, 5 runs (48 to 128 atoms): 99 to 410 s each on 16 vCPUs (AMD EPYC, Intel Xeon).", "r²SCAN+rVV10 levels of a slab (128 atoms): 92 s on 16 vCPUs (AMD EPYC)."]}